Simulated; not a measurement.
{"formula": "YAg3Pd4O12", "space_group": "Im-3", "property": "electric field gradients and quadrupole couplings", "method": {"name": "r²SCAN", "program": "dft", "known_error": "In our tests on 74 crystals, 83 quadrupole couplings of various elements lay typically 10% from the measured ones, and within 25% four times in five, though small ones can be far off."}, "notes": ["The gradients are for atoms at rest. Vzz is the tensor's principal value of largest size. A coupling is the size of eQVzz/h, for the isotope's tabulated quadrupole moment Q (Stone, IAEA, INDC(NDS)-0833, 2021)."], "caution": "Some of these results are doubtful; see the notes after them.", "structure": {"cell": {"a": 7.678}, "sites": [["Ag", "6b", 0, 0.5, 0.5], ["Y", "2a", 0, 0, 0], ["Pd", "8c", 0.25, 0.25, 0.25], ["O", "24g", 0, 0.1703, 0.2897]], "relaxed_in": "r²SCAN", "starting_structure": "a calculated one from the Open Quantum Materials Database"}, "values": {"sites": {"Ag": {"Vzz_1e21_V_per_m2": -5.56, "asymmetry": 0.23}, "Y": {"Vzz_1e21_V_per_m2": 0.0}, "Pd": {"Vzz_1e21_V_per_m2": null}, "O": {"Vzz_1e21_V_per_m2": -13.9, "asymmetry": 0.47, "Vzz_axis": "along ⟨110⟩", "isotope": "17O", "quadrupole_coupling_size_MHz": 8.58, "highest_NQR_line_MHz": 2.47}}}, "ground_state": {"method": "r²SCAN", "program": "dft", "energy_above_hull_meV_per_atom": 72, "magnetic_order": "none"}, "notes_on_the_results": {"notes": ["In 10²¹ V/m², Vzz comes out as −2.87 (asymmetry 0.00) at Pd. That isn't given as a value, since it's what is left of large parts that cancel, on which our codes have disagreed.", "By Löwdin's projections, O's p orbital along the axis of Vzz holds 1.85 electrons, and the two across it 1.53 each on average. These counts move charge from anions to cations, so they compare only between sites with like neighbours, and to about 0.03 electron. In our tests such counts followed large changes of a gradient, but not always those of about 10%.", "At Ag, a coarser mesh of k-points may change the gradient by up to a quarter, or by 0.04 × 10²¹ V/m² where it is small.", "The remaining notes are on the crystal's structure and ground state.", "By the formula's charges, there are holes on its Ag or its anions, which r²SCAN may spread too far. So the real crystal may have moments or a gap, as most other salts with such holes do in our calculations."]}, "run_times": {"this_property": ["r²SCAN single point with electric field gradients, 2 runs (20 atoms): 6 s (8×8×8 k-mesh) and 12 s (864 k-points) on 16 vCPUs (Intel Xeon).", "r²SCAN single point (20 atoms, 8×8×8 k-mesh): 6 s on 16 vCPUs (AMD EPYC).", "Together these used 6.4 vCPU-minutes."]}}